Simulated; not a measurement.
{"formula": "YCu3Mn4O12", "space_group": "Im-3", "property": "magnetocrystalline anisotropy and orbital moments", "method": {"name": "r²SCAN with spin–orbit coupling, by second variation with a local stand-in for r²SCAN's exchange–correlation kernel in the spins' response", "program": "dft", "known_error": "On 20 ferromagnetic metals in our tests, given their measured structures and orders, it had the measured easy direction for 15 and the anisotropy constant within a factor of two for 10, but another order can reverse its sign."}, "notes": ["The finest k-mesh has 1,536 points, with 112 empty bands and a smearing of 0.1 eV.", "In the calculated order, spins are opposed in all of the Cu–Mn pairs at 3.14 Å and in none of the Cu–Cu pairs at 3.63 Å. The real crystal's pattern can be another.", "The remaining notes are on the crystal's structure and ground state.", "r²SCAN+U can choose the wrong magnetic order, or give one to a crystal that really has none."], "caution": "The crystal's structure or ground state is in some doubt; see the notes after the results.", "structure": {"cell": {"a": 7.259}, "sites": [["Y", "2a", 0, 0, 0], ["Cu", "6b", 0, 0.5, 0.5], ["Mn", "8c", 0.25, 0.25, 0.25], ["O", "24g", 0, 0.1782, 0.2973]], "relaxed_in": "r²SCAN+U (U = 3 eV on Cu and 1.7 eV on Mn)", "starting_structure": "a calculated one from the Materials Project"}, "values": {"anisotropy_constant_MJ_per_m3": null}, "ground_state": {"method": "r²SCAN+U", "program": "dft", "energy_above_hull_meV_per_atom": 5, "magnetic_order": "ferrimagnetic"}, "notes_on_the_results": {"notes": ["None of the figures below is given as a value, since it is an oxide or a halide that comes out as a metal, which is often false and then spoils the anisotropy.", "Spin–orbit coupling is added to the collinear state by second variation. In r²SCAN the spin moments within atomic spheres are Cu −0.61, Mn 2.72, O −0.05 μB. This calculation leaves out the U, so its moments and gap differ from the ground state's. The net spin moment gives μ₀M = 0.61 T. The magnetic atoms are taken to be those of Cu and Mn.", "The easiest direction comes out as b. Spins along c cost 0.0003 meV per magnetic atom more, and along a, the hardest, 0.0004. The barrier between the first two is K = 0.0018 MJ/m³, to within about 0.0059 from the k-points and their smearing.", "Orbital moments within atomic spheres, in second variation, with the spins along b and then along c, and positive where parallel to the atom's spin: Cu 0.040 and 0.040; Mn −0.014 and −0.014 μB.", "The remaining notes are on the crystal's structure and ground state.", "The crystal's relaxation began in space group Immm with 20 atoms in the primitive cell, and ended within 0.03 Å of the higher symmetry of space group Im-3.", "The ground state's Fermi level lies about 0.6 eV above a gap of about 0.4 eV, with 1 electron between them for every 20 atoms.", "The crystal comes out as a metal with its U, which suits insulators: a U favours moments, and an order of charges or orbitals that would open a gap can be missed."]}, "run_times": {"this_property": ["r²SCAN single point with force-theorem magnetic anisotropy, 2 runs (20 atoms, 192 k-points, spin-polarised): 43 s and 2.5 min (1,536-point k-mesh for the non-self-consistent bands) on 16 vCPUs (AMD EPYC).", "pymatgen, Ewald sums of magnetic dipoles: 1 s on 4 vCPUs (AMD EPYC).", "Together these used 52 vCPU-minutes."]}}